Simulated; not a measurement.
{"formula": "LaIr2As2", "space_group": "P4/nmm", "property": "relaxed structure and formation energy", "method": {"name": "r²SCAN", "program": "our DFT code", "known_error": "On compounds other than oxides and halides in our tests, it missed measured formation enthalpies by 0.06 eV per atom and volumes by 1.6% on average. Its competing phases and elements may have used any of our builds. Put on one zero, their energies agreed within 0.13 meV per atom in nine of ten, but about one magnetic run in fifty ended in another state."}, "notes": ["A learned potential took the relaxation's first steps, and DFT finished it. No distortion of lower symmetry was looked for, except any that an order of spins or orbitals brings, so the crystal may be unstable against one.", "The values with spin–orbit coupling rest on a further run, with no atom moved. All the others leave it out. In our tests on six compounds, our DFT code and VASP differed by 0.01 eV per atom on average in the coupling's effect on the formation energy.", "The hull is built from a list of measured and predicted phases of these elements, in the same method. Most of those were relaxed by a learned potential and then loosely by DFT, which in a few left the potential's cell as it was.", "In our tests the cohesive energies of 22 transition metals missed by 0.4 eV per atom on average, and a compound carries its elements' errors in proportion.", "The states at the Fermi level are averaged over about 0.1 eV.", "A label such as Ir1 counts that element's sites, in the structure's order.", "The formation energy is relative to double hcp La, fcc Ir and black As (not its usual form)."], "values": {"formation_energy_eV_per_atom": -0.893, "energy_above_hull_meV_per_atom": 9, "cohesive_energy_eV_per_atom": 5.68, "band_gap_eV": 0.0, "states_at_fermi_level_per_eV_per_atom": 0.46, "unenhanced_sommerfeld_coefficient_mJ_per_K2_per_mol_of_atoms": 1.09, "density_g_per_cm3": 11.97, "volume_Å3_per_atom": 18.68, "magnetic_order": "none", "formation_energy_with_spin_orbit_eV_per_atom": -0.878, "band_gap_with_spin_orbit_eV": 0.0, "states_at_fermi_level_with_spin_orbit_per_eV_per_atom": 0.53, "dimensions_of_bonding": 3, "is_polar": false, "nearest_neighbours_Å": {"Ir–As": 2.45, "La–As": 3.27}, "neighbours": {"La": "8 As at 3.27 Å and 8 Ir (4 at 3.32 and 4 at 3.34 Å) [1 more As at 3.94 Å]", "Ir1": "4 As at 2.57 Å, 4 Ir at 3.05 Å and 4 La at 3.34 Å [IrAs₄ tetrahedron, angles 107 to 115°]", "Ir2": "5 As (4 at 2.45 and 1 at 2.46 Å) and 4 La at 3.32 Å [distorted IrAs₅ square pyramid]", "As1": "4 Ir at 2.45 Å and 4 La at 3.27 Å", "As2": "5 Ir (1 at 2.46 and 4 at 2.57 Å) and 4 La at 3.27 Å"}, "lowest_mixture_of_other_formulas": [{"formula": "LaAs", "space_group": "Fm-3m", "share_of_atoms": 0.4, "formation_energy_eV_per_atom": -1.838, "structure_is_from": "the Materials Project"}, {"formula": "IrAs2", "space_group": "P2_1/c", "share_of_atoms": 0.3, "formation_energy_eV_per_atom": -0.555, "structure_is_from": "the Materials Project"}, {"formula": "Ir", "share_of_atoms": 0.3}], "energy_above_that_mixture_meV_per_atom": 9}, "structure": {"origin_choice": 2, "cell": {"a": 4.318, "c": 10.017}, "sites": [["La", "2c", 0.25, 0.25, 0.2544], ["Ir", "2a", 0.75, 0.25, 0], ["Ir", "2c", 0.25, 0.25, 0.616], ["As", "2b", 0.75, 0.25, 0.5], ["As", "2c", 0.25, 0.25, 0.8615]], "relaxed_in": "r²SCAN", "before_relaxation": {"source": "a calculated one from the Materials Project", "space_group": "P4/nmm", "origin_choice": 2, "cell": {"a": 4.32, "c": 10.023}, "sites": [["La", "2c", 0.25, 0.25, 0.253], ["Ir", "2a", 0.75, 0.25, 0], ["Ir", "2c", 0.25, 0.25, 0.6163], ["As", "2b", 0.75, 0.25, 0.5], ["As", "2c", 0.25, 0.25, 0.8611]]}}, "notes_on_the_results": {"notes": ["Through its 8 As, La shares faces with 4 La and 5 Ir, edges with 4 La and 4 Ir, and corners with 4 La and 12 Ir. Through its 4 As, Ir1 shares edges with 4 La and 4 Ir, and corners with 8 La and 8 Ir (Ir–As–Ir 115 to 123°). Through its 5 As, Ir2 shares faces with 5 La, edges with 4 Ir, and corners with 4 La and 8 Ir (Ir–As–Ir 123°).", "Learned potentials relaxed some other structures of this formula and put them higher, and DFT didn't calculate them. The nearest is in space group I4/mmm, and is estimated to lie about 100 meV per atom higher.", "The relaxed crystal is itself among the listed phases, one from the Materials Project, and the Materials Project or the COD lists a sample in its space group.", "No lower state came from starting with parallel or opposed spins."]}, "run_times": {"relaxation_and_ground_state": ["Our DFT code, r²SCAN single point, 9 runs (10 atoms): from 10 s (196 k-points, light settings) to 24 s (192 k-points, spin-polarised, light settings) on 4 vCPUs (AMD EPYC), summing to 2.4 min.", "Our DFT code, r²SCAN single point, 3 runs (20 atoms, spin-polarised, light settings): from 16 s (98 k-points) to 18 s (96 k-points) on 16 vCPUs (AMD EPYC), summing to 50 s.", "Our DFT code, r²SCAN relaxation (10 atoms, 196 k-points, 5 steps): 22 s on 4 vCPUs (AMD EPYC).", "Our DFT code, r²SCAN single point with band energies (10 atoms, 256 k-points, bands at 126 k-points): 10 s on 16 vCPUs (AMD EPYC).", "Our DFT code, r²SCAN single point with density of states (10 atoms, 147 k-points, 1,176-point k-mesh for the density of states): 23 s on 4 vCPUs (AMD EPYC).", "Our DFT code, r²SCAN+SOC single point with density of states (10 atoms, 147 k-points, 1,176-point k-mesh for the density of states): 27 s on 16 vCPUs (AMD EPYC).", "Together these used 36 vCPU-minutes."]}}